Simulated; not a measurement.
{"material": "amorphous Nb₂Ti₂O₉ on InGaAs₂", "family": "amorphous insulators on silicon, germanium and other cubic channels", "design": {"channel": "InGaAs2", "host": "Ti", "guest": "Nb", "share": 0.5, "nitrogen": 0}, "what": "one periodic stack of amorphous Nb₂Ti₂O₉ and InGaAs₂(001), with two interfaces", "formula": "Ga24In24Nb22Ti22As40O111", "method": "A stack is periodic, with two abrupt interfaces on InGaAs₂(001), and has no native oxide, interlayer, hydrogen or fixed charge. Both of the channel's faces end in Ga and In. The insulator has just enough extra anions to take the electrons of the faces' cut bonds. The channel is an unstrained, ordered cell of eight atoms, and not a random alloy. The insulator was melted and quenched between the faces by the learned potential PET-MAD, with every mass set to 25 u, under restraints that keep the channel whole, its back bonds free of anions, the anions apart and the film unpolarised. Then r²SCAN relaxed it for up to about eight steps at one k-point, with the channel's inner planes held, and lined up the two sides by the potentials at their atoms. The insulator's edges are medians over 6 cells of the glass alone, which PET-MAD quenched and r²SCAN relaxed. They are from PBE0 with 1/ε∞ of exact exchange, in one snapshot of PET-MAD's zero-point and 300 K vibrations. The channel's edges are HSE06's at r²SCAN's lattice, with the valence edge raised as spin–orbit coupling raises r²SCAN's. The code is our DFT code, but for the channel's lattice and spin–orbit shift and the glass's ε∞, which are VASP's.", "check_against_measurements": {"summary": "This method failed its check, against internal photoemission from one group on 12 channels and photoemission from seven groups on silicon. Between channels, a change in the insulator's conduction edge over the channel's valence edge was 0.68 eV off (root mean square), where 0.5 was allowed and predicting no change gives 0.70. A change of insulator was 0.69 eV off for electrons, against 0.64, and 0.87 for holes, against 0.92. Without silica, both were about twice as far off as predicting no change. Against internal photoemission, the conduction edges of insulators other than silica lay 0.5 eV too low on silicon, on average, and 0.5 eV too high on germanium. Barriers for holes were 0.7 eV too high on average, and Al₂O₃'s and HfO₂'s on silicon 0.9 to 2.3 eV too high. Nine of the alloy channels weren't compared, SiGe among them. The channel's gap, which the barrier for electrons subtracts, is unchecked, as are the density, the permittivity and the bonds.", "properties": {}}, "caveats": ["The potential feels no long-range field, and it sets where the ions near the interface end up, and so the interface's dipole. Melting eight pairs again in r²SCAN moved their mean barriers by up to 0.7 eV, and the standard errors leave that out.", "A stack has a gap if r²SCAN gives it over 0.3 eV at its one k-point. The others are averaged in, and the mean is unsound if they are the majority.", "By our own rule, a cell is partly crystallised if its cations' strongest Bragg peak is over half a perfect crystal's. Glassy ones have 0.15 to 0.4 of it, and some lie between.", "The hybrid's gaps of these glasses can miss those of real films by about 2 eV either way. Silica's is 9.9 eV against a measured 8.9 (Afanas'ev and Stesmans, 2000)."], "this_stack": {"electron_barrier_ev": 1.428, "hole_barrier_ev": 3.212, "r2scan_gap_at_one_k_point_ev": 1.301}, "mean_of_all_stacks": {"electron_barrier_ev": 1.49, "hole_barrier_ev": 3.151, "percent_with_a_gap": 100.0}, "partly_crystallised": false, "strongest_bragg_peak_of_the_cations": 0.207, "mean_atom_of_the_channel_faces": {"bonds_to_insulator_anions": 2.312, "bonds_to_insulator_cations": 0.125, "bonds_along_the_face": 0.0, "share_with_under_four_bonds": 0.0}, "largest_force_left_ev_angstrom": 0.155, "quench_ps": 14.4, "structure_from_learned_potential": {"lattice_angstrom": [[11.782, 0.0, 0.0], [0.0, 11.782, 0.0], [0.0, 0.0, 34.076]], "sites_fractional": [["Ga", 0.9712, 0.9807, 0.4218], ["In", 0.2519, 0.2561, 0.4346], ["Ga", 0.0085, 0.5074, 0.4303], ["In", 0.235, 0.7522, 0.4246], ["Ga", 0.4266, 0.9929, 0.4483], ["In", 0.7883, 0.2948, 0.4464], ["Ga", 0.5339, 0.548, 0.4269], ["In", 0.7401, 0.7607, 0.4149], ["As", 0.1183, 0.3746, 0.3897], ["As", 0.3933, 0.1315, 0.3934], ["As", 0.1056, 0.8748, 0.3808], ["As", 0.3907, 0.64, 0.3858], ["As", 0.6332, 0.3856, 0.3948], ["As", 0.8775, 0.143, 0.3913], ["As", 0.5966, 0.8958, 0.3854], ["As", 0.8898, 0.6248, 0.3863], ["Ga", 0.0008, 0.2485, 0.346], ["In", 0.2573, 0.0076, 0.3468], ["Ga", 0.9962, 0.7466, 0.3418], ["In", 0.2538, 0.5025, 0.3466], ["Ga", 0.5108, 0.2564, 0.3489], ["In", 0.7514, 0.0056, 0.3464], ["Ga", 0.5075, 0.7599, 0.3429], ["In", 0.7522, 0.4998, 0.3448], ["As", 0.1151, 0.125, 0.3025], ["As", 0.385, 0.375, 0.3025], ["As", 0.1151, 0.625, 0.3025], ["As", 0.385, 0.875, 0.3025], ["As", 0.6151, 0.125, 0.3025], ["As", 0.885, 0.375, 0.3025], ["As", 0.6151, 0.625, 0.3025], ["As", 0.885, 0.875, 0.3025], ["Ga", 0.0, 0.0, 0.2593], ["In", 0.25, 0.25, 0.2593], ["Ga", 0.0, 0.5, 0.2593], ["In", 0.25, 0.75, 0.2593], ["Ga", 0.5, 0.0, 0.2593], ["In", 0.75, 0.25, 0.2593], ["Ga", 0.5, 0.5, 0.2593], ["In", 0.75, 0.75, 0.2593], ["As", 0.1151, 0.375, 0.2161], ["As", 0.385, 0.125, 0.2161], ["As", 0.1151, 0.875, 0.2161], ["As", 0.385, 0.625, 0.2161], ["As", 0.6151, 0.375, 0.2161], ["As", 0.885, 0.125, 0.2161], ["As", 0.6151, 0.875, 0.2161], ["As", 0.885, 0.625, 0.2161], ["Ga", 0.0, 0.25, 0.1729], ["In", 0.25, 0.0, 0.1729], ["Ga", 0.0, 0.75, 0.1729], ["In", 0.25, 0.5, 0.1729], ["Ga", 0.5, 0.25, 0.1729], ["In", 0.75, 0.0, 0.1729], ["Ga", 0.5, 0.75, 0.1729], ["In", 0.75, 0.5, 0.1729], ["As", 0.1151, 0.125, 0.1297], ["As", 0.385, 0.375, 0.1297], ["As", 0.1151, 0.625, 0.1297], ["As", 0.385, 0.875, 0.1297], ["As", 0.6151, 0.125, 0.1297], ["As", 0.885, 0.375, 0.1297], ["As", 0.6151, 0.625, 0.1297], ["As", 0.885, 0.875, 0.1297], ["Ga", 0.0042, 0.9991, 0.0854], ["In", 0.2474, 0.2481, 0.0836], ["Ga", 0.0044, 0.4979, 0.0855], ["In", 0.2477, 0.7472, 0.0855], ["Ga", 0.5019, 0.004, 0.0868], ["In", 0.7504, 0.2463, 0.084], ["Ga", 0.4963, 0.5036, 0.0891], ["In", 0.7457, 0.7539, 0.0877], ["As", 0.1181, 0.3777, 0.0379], ["As", 0.3877, 0.1215, 0.0398], ["As", 0.1237, 0.8801, 0.0405], ["As", 0.3773, 0.6092, 0.0435], ["As", 0.6123, 0.3879, 0.0468], ["As", 0.8858, 0.1128, 0.04], ["As", 0.6311, 0.8946, 0.046], ["As", 0.8798, 0.6258, 0.0455], ["Ga", 0.9732, 0.2651, 0.9997], ["In", 0.2957, 0.9599, 0.995], ["Ga", 0.9889, 0.7581, 0.0051], ["In", 0.2847, 0.4627, 0.988], ["Ga", 0.5028, 0.2653, 0.0033], ["In", 0.7757, 0.9875, 0.9857], ["Ga", 0.5006, 0.7576, 0.0182], ["In", 0.759, 0.4945, 0.0014], ["Ti", 0.5008, 0.5936, 0.7275], ["O", 0.2758, 0.5864, 0.6155], ["O", 0.8396, 0.7758, 0.6759], ["O", 0.0017, 0.8287, 0.5441], ["O", 0.6417, 0.6434, 0.7131], ["Nb", 0.4943, 0.8793, 0.5968], ["O", 0.8223, 0.789, 0.8771], ["O", 0.8938, 0.5486, 0.715], ["Nb", 0.1796, 0.2638, 0.6784], ["Ti", 0.7242, 0.4536, 0.8139], ["O", 0.062, 0.4937, 0.5098], ["Ti", 0.1297, 0.2984, 0.9166], ["O", 0.7367, 0.1858, 0.5558], ["Nb", 0.9304, 0.4483, 0.864], ["Ti", 0.888, 0.8928, 0.7213], ["O", 0.0737, 0.6486, 0.9795], ["O", 0.1645, 0.128, 0.4647], ["O", 0.135, 0.606, 0.4452], ["Nb", 0.6374, 0.2907, 0.5295], ["O", 0.5158, 0.0885, 0.8101], ["O", 0.1216, 0.6646, 0.5607], ["O", 0.5923, 0.6987, 0.9774], ["O", 0.8465, 0.2922, 0.8991], ["O", 0.631, 0.9032, 0.6267], ["O", 0.013, 0.1032, 0.5663], ["Nb", 0.4288, 0.5111, 0.5179], ["Ti", 0.9189, 0.8315, 0.9143], ["O", 0.7489, 0.5677, 0.7808], ["O", 0.8893, 0.8339, 0.9702], ["Ti", 0.1233, 0.6299, 0.4993], ["O", 0.8064, 0.1279, 0.9428], ["O", 0.3932, 0.3728, 0.8744], ["O", 0.4939, 0.5393, 0.9178], ["O", 0.7123, 0.4604, 0.9445], ["O", 0.9722, 0.7082, 0.4865], ["O", 0.0606, 0.3532, 0.873], ["O", 0.158, 0.4262, 0.9427], ["O", 0.8648, 0.9832, 0.5336], ["Nb", 0.4329, 0.7258, 0.8029], ["O", 0.7871, 0.9755, 0.6928], ["Nb", 0.5893, 0.7725, 0.4997], ["O", 0.326, 0.3052, 0.488], ["O", 0.4661, 0.5329, 0.7762], ["O", 0.6321, 0.7105, 0.9003], ["O", 0.8379, 0.7766, 0.7519], ["O", 0.0279, 0.8904, 0.6929], ["O", 0.5013, 0.2688, 0.6346], ["Ti", 0.1878, 0.9904, 0.482], ["Ti", 0.7339, 0.2822, 0.9444], ["Ti", 0.3533, 0.1951, 0.5212], ["O", 0.8646, 0.3828, 0.8186], ["O", 0.6263, 0.2448, 0.4796], ["O", 0.37, 0.0641, 0.4939], ["Nb", 0.0493, 0.532, 0.7175], ["O", 0.7681, 0.3873, 0.5199], ["Ti", 0.6303, 0.48, 0.8988], ["O", 0.5403, 0.4401, 0.7007], ["Ti", 0.9163, 0.4407, 0.5243], ["Nb", 0.8153, 0.0379, 0.803], ["O", 0.6575, 0.918, 0.9481], ["O", 0.0975, 0.5271, 0.768], ["Ti", 0.4003, 0.18, 0.606], ["O", 0.0338, 0.9473, 0.4722], ["O", 0.1313, 0.4014, 0.5837], ["O", 0.3872, 0.6027, 0.6907], ["O", 0.8999, 0.566, 0.5583], ["Ti", 0.2215, 0.0747, 0.9002], ["O", 0.6009, 0.3242, 0.9062], ["O", 0.2493, 0.7976, 0.6584], ["O", 0.5572, 0.4315, 0.5365], ["O", 0.4291, 0.8511, 0.9802], ["O", 0.0942, 0.4042, 0.6889], ["Ti", 0.4392, 0.2805, 0.9102], ["O", 0.0512, 0.7511, 0.9094], ["O", 0.0237, 0.2251, 0.9493], ["Ti", 0.3491, 0.6797, 0.6484], ["O", 0.2865, 0.9182, 0.4444], ["Nb", 0.0921, 0.7862, 0.6594], ["O", 0.2746, 0.6012, 0.9471], ["O", 0.2042, 0.599, 0.8778], ["O", 0.4086, 0.3384, 0.9659], ["O", 0.1971, 0.7863, 0.5007], ["O", 0.876, 0.0071, 0.6216], ["O", 0.9053, 0.4318, 0.4633], ["O", 0.4579, 0.7363, 0.7498], ["Ti", 0.9629, 0.6912, 0.5807], ["O", 0.5238, 0.2018, 0.7232], ["O", 0.0128, 0.6684, 0.6299], ["O", 0.6166, 0.6659, 0.4529], ["O", 0.7123, 0.1234, 0.7756], ["O", 0.5816, 0.4577, 0.8425], ["O", 0.3189, 0.343, 0.6981], ["O", 0.4077, 0.769, 0.9075], ["O", 0.8542, 0.8844, 0.4414], ["Ti", 0.8746, 0.149, 0.5341], ["Ti", 0.7796, 0.6428, 0.7358], ["O", 0.6234, 0.2162, 0.9735], ["O", 0.2565, 0.69, 0.7998], ["O", 0.8683, 0.1785, 0.4846], ["O", 0.2968, 0.0161, 0.8586], ["O", 0.5672, 0.9119, 0.8764], ["Nb", 0.1904, 0.8328, 0.555], ["O", 0.2669, 0.4468, 0.8152], ["O", 0.0137, 0.5589, 0.8378], ["O", 0.1107, 0.6656, 0.6986], ["O", 0.481, 0.2171, 0.5517], ["O", 0.1438, 0.1677, 0.7132], ["Ti", 0.6732, 0.8035, 0.8561], ["O", 0.8365, 0.3335, 0.9857], ["O", 0.2952, 0.1883, 0.6432], ["O", 0.4386, 0.0309, 0.6043], ["O", 0.2705, 0.5757, 0.5176], ["O", 0.27, 0.2199, 0.9156], ["Nb", 0.5699, 0.2147, 0.7763], ["O", 0.9333, 0.9809, 0.9083], ["O", 0.4494, 0.3014, 0.7973], ["O", 0.2534, 0.198, 0.5658], ["O", 0.5925, 0.7255, 0.8205], ["O", 0.2261, 0.9882, 0.9415], ["O", 0.9637, 0.2999, 0.5477], ["Ti", 0.225, 0.5186, 0.5711], ["O", 0.8584, 0.8095, 0.5966], ["Nb", 0.3678, 0.6218, 0.9005], ["O", 0.4957, 0.6575, 0.5223], ["O", 0.4429, 0.4869, 0.4649], ["O", 0.0748, 0.2275, 0.6326], ["O", 0.7694, 0.5074, 0.8682], ["Nb", 0.4688, 0.3132, 0.6873], ["O", 0.1853, 0.982, 0.5366], ["Ti", 0.9557, 0.9523, 0.5808], ["O", 0.4667, 0.1326, 0.8905], ["Nb", 0.0975, 0.2441, 0.5806], ["Nb", 0.9205, 0.1444, 0.9009], ["Nb", 0.4577, 0.0115, 0.8527], ["O", 0.9166, 0.9889, 0.7645], ["O", 0.9679, 0.5281, 0.9161], ["O", 0.4147, 0.8718, 0.8188], ["Nb", 0.0995, 0.606, 0.928], ["O", 0.5666, 0.8571, 0.5498], ["O", 0.3352, 0.8305, 0.5745], ["O", 0.8707, 0.1173, 0.8474], ["O", 0.7347, 0.9184, 0.8205], ["Nb", 0.5583, 0.8019, 0.9377], ["O", 0.0826, 0.1353, 0.8869], ["O", 0.3515, 0.4358, 0.5622], ["Nb", 0.7827, 0.8896, 0.6443], ["O", 0.5211, 0.8836, 0.471], ["O", 0.664, 0.3385, 0.7814], ["O", 0.7488, 0.7901, 0.5026], ["O", 0.4079, 0.6035, 0.8458], ["Ti", 0.432, 0.4404, 0.8208], ["Nb", 0.1759, 0.5693, 0.8193], ["O", 0.0927, 0.8746, 0.606], ["O", 0.4739, 0.7456, 0.6264], ["Nb", 0.904, 0.8458, 0.4955]]}, "structure_after_r2scan": {"lattice_angstrom": [[11.782, 0.0, 0.0], [0.0, 11.782, 0.0], [0.0, 0.0, 34.076]], "sites_fractional": [["Ga", 0.9679, 0.9786, 0.4214], ["In", 0.2533, 0.2615, 0.435], ["Ga", 0.995, 0.4963, 0.4299], ["In", 0.2283, 0.7551, 0.4316], ["Ga", 0.4175, 0.9935, 0.4515], ["In", 0.7732, 0.282, 0.4427], ["Ga", 0.5206, 0.5427, 0.4223], ["In", 0.7341, 0.7527, 0.4168], ["As", 0.1146, 0.3723, 0.3895], ["As", 0.3896, 0.1297, 0.3947], ["As", 0.1043, 0.8705, 0.3827], ["As", 0.3803, 0.6506, 0.3861], ["As", 0.6243, 0.3815, 0.3926], ["As", 0.8753, 0.1397, 0.3902], ["As", 0.5953, 0.8937, 0.3877], ["As", 0.8851, 0.623, 0.3866], ["Ga", 0.9992, 0.2468, 0.3454], ["In", 0.2541, 0.0047, 0.3476], ["Ga", 0.995, 0.7449, 0.3423], ["In", 0.2521, 0.5038, 0.3473], ["Ga", 0.5069, 0.2536, 0.348], ["In", 0.7476, 0.0012, 0.3465], ["Ga", 0.5065, 0.7611, 0.3433], ["In", 0.7496, 0.4975, 0.3445], ["As", 0.1151, 0.125, 0.3025], ["As", 0.385, 0.375, 0.3025], ["As", 0.1151, 0.625, 0.3025], ["As", 0.385, 0.875, 0.3025], ["As", 0.6151, 0.125, 0.3025], ["As", 0.885, 0.375, 0.3025], ["As", 0.6151, 0.625, 0.3025], ["As", 0.885, 0.875, 0.3025], ["Ga", 0.0, 0.0, 0.2593], ["In", 0.25, 0.25, 0.2593], ["Ga", 0.0, 0.5, 0.2593], ["In", 0.25, 0.75, 0.2593], ["Ga", 0.5, 0.0, 0.2593], ["In", 0.75, 0.25, 0.2593], ["Ga", 0.5, 0.5, 0.2593], ["In", 0.75, 0.75, 0.2593], ["As", 0.1151, 0.375, 0.2161], ["As", 0.385, 0.125, 0.2161], ["As", 0.1151, 0.875, 0.2161], ["As", 0.385, 0.625, 0.2161], ["As", 0.6151, 0.375, 0.2161], ["As", 0.885, 0.125, 0.2161], ["As", 0.6151, 0.875, 0.2161], ["As", 0.885, 0.625, 0.2161], ["Ga", 0.0, 0.25, 0.1729], ["In", 0.25, 0.0, 0.1729], ["Ga", 0.0, 0.75, 0.1729], ["In", 0.25, 0.5, 0.1729], ["Ga", 0.5, 0.25, 0.1729], ["In", 0.75, 0.0, 0.1729], ["Ga", 0.5, 0.75, 0.1729], ["In", 0.75, 0.5, 0.1729], ["As", 0.1151, 0.125, 0.1297], ["As", 0.385, 0.375, 0.1297], ["As", 0.1151, 0.625, 0.1297], ["As", 0.385, 0.875, 0.1297], ["As", 0.6151, 0.125, 0.1297], ["As", 0.885, 0.375, 0.1297], ["As", 0.6151, 0.625, 0.1297], ["As", 0.885, 0.875, 0.1297], ["Ga", 0.0055, 0.9975, 0.0863], ["In", 0.2483, 0.2474, 0.0842], ["Ga", 0.0063, 0.4963, 0.0858], ["In", 0.2489, 0.7454, 0.0856], ["Ga", 0.5033, 0.002, 0.0875], ["In", 0.7526, 0.2441, 0.0851], ["Ga", 0.4971, 0.5024, 0.0894], ["In", 0.7479, 0.7522, 0.0882], ["As", 0.1199, 0.3767, 0.0388], ["As", 0.3905, 0.1202, 0.0413], ["As", 0.1246, 0.8793, 0.0411], ["As", 0.3787, 0.6071, 0.0437], ["As", 0.6153, 0.3855, 0.0482], ["As", 0.8842, 0.1077, 0.0418], ["As", 0.6339, 0.8945, 0.0468], ["As", 0.881, 0.6227, 0.046], ["Ga", 0.9729, 0.2599, 0.0033], ["In", 0.3002, 0.9562, 0.9983], ["Ga", 0.9906, 0.7552, 0.0065], ["In", 0.2904, 0.4576, 0.9894], ["Ga", 0.5116, 0.2585, 0.0051], ["In", 0.7755, 0.9866, 0.9864], ["Ga", 0.5054, 0.7542, 0.0203], ["In", 0.76, 0.4904, 0.0024], ["Ti", 0.4983, 0.5803, 0.7294], ["O", 0.2621, 0.5599, 0.6172], ["O", 0.8788, 0.7722, 0.6698], ["O", 0.994, 0.8248, 0.5417], ["O", 0.6456, 0.6248, 0.7169], ["Nb", 0.4888, 0.8453, 0.5982], ["O", 0.8211, 0.7762, 0.8814], ["O", 0.8877, 0.515, 0.7201], ["Nb", 0.1869, 0.2453, 0.6734], ["Ti", 0.7253, 0.4419, 0.8186], ["O", 0.0442, 0.4784, 0.5048], ["Ti", 0.1304, 0.2916, 0.9221], ["O", 0.7139, 0.1772, 0.5548], ["Nb", 0.9283, 0.4327, 0.8692], ["Ti", 0.8942, 0.8776, 0.7211], ["O", 0.0745, 0.6451, 0.9808], ["O", 0.1633, 0.1479, 0.472], ["O", 0.1214, 0.6005, 0.444], ["Nb", 0.624, 0.2878, 0.5264], ["O", 0.5146, 0.0883, 0.8175], ["O", 0.1095, 0.6539, 0.5584], ["O", 0.596, 0.6943, 0.9794], ["O", 0.848, 0.284, 0.9013], ["O", 0.6273, 0.8609, 0.6282], ["O", 0.9889, 0.0933, 0.5663], ["Nb", 0.3969, 0.4825, 0.5094], ["Ti", 0.9213, 0.8257, 0.9162], ["O", 0.7508, 0.5638, 0.7888], ["O", 0.8927, 0.8319, 0.9714], ["Ti", 0.1023, 0.6179, 0.4969], ["O", 0.8161, 0.1219, 0.9442], ["O", 0.3946, 0.3579, 0.876], ["O", 0.4904, 0.5276, 0.9202], ["O", 0.7069, 0.4461, 0.947], ["O", 0.9566, 0.7001, 0.4863], ["O", 0.054, 0.3319, 0.8776], ["O", 0.1568, 0.4244, 0.946], ["O", 0.8461, 0.9698, 0.5332], ["Nb", 0.4354, 0.7119, 0.8036], ["O", 0.7788, 0.9461, 0.694], ["Nb", 0.5687, 0.75, 0.4971], ["O", 0.3283, 0.3149, 0.4894], ["O", 0.4664, 0.5258, 0.7785], ["O", 0.6264, 0.7036, 0.902], ["O", 0.8486, 0.7527, 0.7479], ["O", 0.0391, 0.8798, 0.6973], ["O", 0.5296, 0.234, 0.6415], ["Ti", 0.1725, 0.0034, 0.4839], ["Ti", 0.7389, 0.2693, 0.9468], ["Ti", 0.3348, 0.1988, 0.5234], ["O", 0.8645, 0.3725, 0.8221], ["O", 0.6107, 0.2367, 0.4774], ["O", 0.3704, 0.0737, 0.4964], ["Nb", 0.0454, 0.5079, 0.719], ["O", 0.7461, 0.3858, 0.5185], ["Ti", 0.6241, 0.4624, 0.9019], ["O", 0.5446, 0.4254, 0.7043], ["Ti", 0.8991, 0.4316, 0.5209], ["Nb", 0.8233, 0.0278, 0.8061], ["O", 0.6605, 0.9125, 0.9486], ["O", 0.1004, 0.523, 0.7687], ["Ti", 0.4324, 0.1549, 0.6092], ["O", 0.0248, 0.9534, 0.4733], ["O", 0.1018, 0.3992, 0.5816], ["O", 0.3779, 0.5832, 0.6946], ["O", 0.8858, 0.5549, 0.5546], ["Ti", 0.2484, 0.0738, 0.9031], ["O", 0.5988, 0.3054, 0.9089], ["O", 0.228, 0.7714, 0.6574], ["O", 0.528, 0.4169, 0.5325], ["O", 0.4333, 0.848, 0.982], ["O", 0.1021, 0.3792, 0.6934], ["Ti", 0.4353, 0.2677, 0.9138], ["O", 0.0515, 0.7434, 0.9109], ["O", 0.0262, 0.2176, 0.9536], ["Ti", 0.3292, 0.6542, 0.6513], ["O", 0.2714, 0.9291, 0.4489], ["Nb", 0.0686, 0.7712, 0.6586], ["O", 0.2757, 0.5976, 0.9489], ["O", 0.207, 0.5929, 0.8796], ["O", 0.4176, 0.3324, 0.9679], ["O", 0.192, 0.7672, 0.4987], ["O", 0.8579, 0.9962, 0.6205], ["O", 0.8858, 0.4199, 0.4612], ["O", 0.4602, 0.7251, 0.7503], ["Ti", 0.9515, 0.6793, 0.5779], ["O", 0.5294, 0.1832, 0.7284], ["O", 0.9992, 0.6485, 0.6255], ["O", 0.6088, 0.6518, 0.4506], ["O", 0.714, 0.1144, 0.7822], ["O", 0.5798, 0.4431, 0.8455], ["O", 0.33, 0.3155, 0.6954], ["O", 0.4057, 0.7647, 0.9093], ["O", 0.8514, 0.8816, 0.4406], ["Ti", 0.8509, 0.1371, 0.5334], ["Ti", 0.7808, 0.6171, 0.7408], ["O", 0.631, 0.1989, 0.9769], ["O", 0.2599, 0.68, 0.8023], ["O", 0.8449, 0.1675, 0.4843], ["O", 0.2899, 0.9922, 0.8593], ["O", 0.5636, 0.9034, 0.8788], ["Nb", 0.182, 0.8161, 0.5527], ["O", 0.2647, 0.4376, 0.8185], ["O", 0.0176, 0.5393, 0.8414], ["O", 0.088, 0.64, 0.695], ["O", 0.4607, 0.207, 0.5575], ["O", 0.1612, 0.1384, 0.7053], ["Ti", 0.6728, 0.7931, 0.8595], ["O", 0.8382, 0.3289, 0.9877], ["O", 0.3033, 0.1856, 0.6324], ["O", 0.4474, 0.999, 0.6069], ["O", 0.2497, 0.5565, 0.5157], ["O", 0.2716, 0.2247, 0.9239], ["Nb", 0.5723, 0.2051, 0.7811], ["O", 0.9355, 0.976, 0.9082], ["O", 0.4473, 0.296, 0.7977], ["O", 0.2068, 0.1948, 0.5555], ["O", 0.5931, 0.7185, 0.8222], ["O", 0.2422, 0.9844, 0.943], ["O", 0.9354, 0.2903, 0.5459], ["Ti", 0.2104, 0.5039, 0.5705], ["O", 0.847, 0.7978, 0.5933], ["Nb", 0.3687, 0.6177, 0.9022], ["O", 0.4688, 0.6341, 0.5123], ["O", 0.4196, 0.4749, 0.4557], ["O", 0.074, 0.2169, 0.6309], ["O", 0.7667, 0.4919, 0.8725], ["Nb", 0.4828, 0.2935, 0.6909], ["O", 0.1793, 0.9681, 0.5371], ["Ti", 0.9445, 0.9413, 0.5789], ["O", 0.4328, 0.1109, 0.8968], ["Nb", 0.0713, 0.2409, 0.5777], ["Nb", 0.9355, 0.1372, 0.9019], ["Nb", 0.4492, 0.992, 0.8538], ["O", 0.9132, 0.9728, 0.7654], ["O", 0.9678, 0.519, 0.9188], ["O", 0.4178, 0.8617, 0.8184], ["Nb", 0.1014, 0.5986, 0.93], ["O", 0.5585, 0.8136, 0.5514], ["O", 0.324, 0.8105, 0.574], ["O", 0.8899, 0.1118, 0.8476], ["O", 0.743, 0.9121, 0.8262], ["Nb", 0.5577, 0.7988, 0.9405], ["O", 0.0991, 0.1236, 0.8931], ["O", 0.3263, 0.413, 0.559], ["Nb", 0.7815, 0.8737, 0.6431], ["O", 0.4954, 0.8667, 0.4733], ["O", 0.6645, 0.3301, 0.7844], ["O", 0.734, 0.7819, 0.4978], ["O", 0.4126, 0.5943, 0.8478], ["Ti", 0.4298, 0.4286, 0.8244], ["Nb", 0.1742, 0.5603, 0.821], ["O", 0.0754, 0.8594, 0.606], ["O", 0.4543, 0.7179, 0.6291], ["Nb", 0.887, 0.8396, 0.4944]]}, "definitions": "The barrier for holes is the channel's valence edge less the insulator's, and that for electrons is the insulator's conduction edge less the channel's. By our own rule, the glass's valence edge passes over one filled level for every 20 anions, which in oxides usually puts it 0.2 to 0.7 eV under the highest, and with nitrogen can put it further. Its conduction edge passes over up to as many empty levels that are spread over fewer than ten atoms.", "run_times": ["r²SCAN and HSE06 on the channel's crystal in our DFT code (8 atoms): 279 s on 16 vCPUs (AMD EPYC).", "melt, quench and vibrations of the glass with PET-MAD, 6 runs (104 atoms): 1,582 to 1,771 s each on 4 vCPUs (AMD EPYC).", "r²SCAN relaxation of the glass in our DFT code, 6 runs (104 atoms): 267 to 966 s each on 16 vCPUs (AMD EPYC, Intel Xeon).", "levels of the glass in our DFT code, once with HSE06 and twice with dielectric-dependent PBE0, 6 runs (104 atoms): 393 to 732 s each on 16 vCPUs (AMD EPYC, Intel Xeon).", "melt and quench of the insulator on the channel with PET-MAD, 10 runs (243 atoms): 1,373 to 2,457 s each on 16 vCPUs (AMD EPYC).", "r²SCAN relaxation of the stack in our DFT code, 10 runs (243 atoms): 289 to 676 s each on 16 vCPUs (AMD EPYC, Intel Xeon)."]}